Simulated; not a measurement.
{"material": "amorphous Zn₀.₇Ti₀.₃O₁.₃ on 4H-SiC", "family": "amorphous insulators on GaN and silicon carbide", "design": {"channel": "4H-SiC", "host": "Zn", "guest": "Ti", "share": 0.3, "nitrogen": 0}, "what": "one cell of amorphous Zn₀.₇Ti₀.₃O₁.₃", "formula": "Ti16Zn38O70", "method": "Quenched from the melt with the learned potential PET-MAD, which also gave the vibrations, and relaxed with its cell in r²SCAN (our DFT code). The gap with vibrations is from one snapshot, so its difference from the gap at rest is noisy. A gap is at Γ. It passes over one filled level for every 20 anions, and up to as many empty ones that are spread over fewer than ten atoms. The optical permittivity is from r²SCAN in VASP.", "check_against_measurements": {"summary": "Barriers for holes were compared with 18 photoemission values from three groups, mostly of simple oxides on GaN. A change of insulator within one group's values was 0.63 eV off, against 1.03 eV for predicting no change, but among the metal oxides alone it was hardly better than predicting no change. Barriers for electrons failed the same check (1.6 eV off, no better than no change), and oxynitrides, the interface's own dipole and the other properties are unchecked.", "properties": {"barrier for holes": {"bar": "missed, with an error in a change of 0.63 eV, where 0.5 was allowed and predicting no change gives 1.03", "least_change_taken_as_resolved": "0.65 eV"}}, "failed": {"barrier for electrons": "an error in a change of 1.63 eV, against a bar of 0.50 and 1.60 for predicting no change"}}, "known_limit": "Against 12 measured cases on GaN and SiC, ten of this method's conduction edges were within about 0.8 eV, as often high as low. MgO's was about 3 eV too low, and that of an oxide of Al and Ti 1.5 eV too high. So a change in the barrier for electrons between insulators was no better than predicting none.", "caveats": ["By our own rule, a cell is partly crystallised if its cations' strongest Bragg peak is over half a perfect crystal's. Glassy ones have 0.15 to 0.4 of it, and some lie between.", "The hybrid's gaps of these glasses can miss those of real films by about 2 eV either way. Silica's is 9.9 eV against a measured 8.9 (Afanas'ev and Stesmans, 2000), and MgO's barriers on GaN are 2.3 eV for holes and 0.1 for electrons, against a measured 1.2 and 2.8 (Supardan and colleagues, 2019)."], "quench_ps": 15.6, "partly_crystallised": false, "density_g_cm3": 4.886, "optical_permittivity_zz": 4.494, "gap_ev": {"r2scan": 2.642, "hse06": 3.853, "dielectric_dependent_pbe0": 4.32, "dielectric_dependent_pbe0_with_vibrations": 4.05}, "cations": {"Ti": {"anions_around": 5.312, "median_bond_angstrom": 1.906}, "Zn": {"anions_around": 4.158, "median_bond_angstrom": 1.986}}, "largest_force_left_ev_angstrom": 0.079, "structure_from_learned_potential": {"lattice_angstrom": [[11.457, 0.0, 0.0], [0.0, 11.457, 0.0], [0.0, 0.0, 11.457]], "sites_fractional": [["Ti", 0.5721, 0.6085, 0.2708], ["Zn", 0.6988, 0.5583, 0.5593], ["O", 0.4151, 0.0078, 0.7441], ["Ti", 0.5727, 0.521, 0.9956], ["O", 0.5488, 0.5701, 0.6386], ["O", 0.4566, 0.8632, 0.9845], ["O", 0.123, 0.371, 0.7232], ["Zn", 0.702, 0.081, 0.9851], ["Zn", 0.9691, 0.9622, 0.3484], ["O", 0.628, 0.6821, 0.9354], ["Zn", 0.439, 0.0373, 0.4003], ["O", 0.3529, 0.152, 0.3051], ["Ti", 0.2464, 0.2257, 0.9995], ["O", 0.1133, 0.9457, 0.7824], ["O", 0.7303, 0.959, 0.4089], ["O", 0.7887, 0.2219, 0.3829], ["Zn", 0.6367, 0.3022, 0.1639], ["Zn", 0.999, 0.9309, 0.6588], ["O", 0.6179, 0.8208, 0.6532], ["Zn", 0.512, 0.1084, 0.6459], ["O", 0.1947, 0.1318, 0.6175], ["O", 0.4276, 0.7149, 0.7661], ["O", 0.7826, 0.5119, 0.9756], ["O", 0.7676, 0.7205, 0.5082], ["Zn", 0.1472, 0.8009, 0.5009], ["Zn", 0.7247, 0.2448, 0.6942], ["O", 0.0517, 0.9564, 0.5006], ["O", 0.1895, 0.5206, 0.2487], ["Ti", 0.0943, 0.6203, 0.9794], ["O", 0.5557, 0.319, 0.3111], ["O", 0.4195, 0.5639, 0.2747], ["Ti", 0.0856, 0.6532, 0.2622], ["Zn", 0.868, 0.729, 0.646], ["Zn", 0.8175, 0.6472, 0.3672], ["O", 0.3128, 0.9043, 0.253], ["Zn", 0.696, 0.9465, 0.7356], ["O", 0.7745, 0.6136, 0.7412], ["O", 0.634, 0.5224, 0.1475], ["Zn", 0.9614, 0.3234, 0.6665], ["Zn", 0.7631, 0.4548, 0.8107], ["O", 0.33, 0.0931, 0.0239], ["O", 0.1036, 0.9771, 0.0809], ["O", 0.4691, 0.1924, 0.5071], ["Zn", 0.1643, 0.8687, 0.1921], ["O", 0.1339, 0.7107, 0.1192], ["Ti", 0.2918, 0.5562, 0.3872], ["O", 0.5506, 0.7339, 0.1565], ["Zn", 0.8648, 0.9155, 0.8963], ["O", 0.796, 0.367, 0.1974], ["O", 0.995, 0.358, 0.3106], ["O", 0.6759, 0.5341, 0.3825], ["O", 0.1917, 0.7094, 0.3659], ["Zn", 0.6909, 0.3596, 0.4098], ["Zn", 0.4405, 0.0157, 0.9102], ["O", 0.5908, 0.4409, 0.8492], ["Ti", 0.6986, 0.0096, 0.2355], ["O", 0.9324, 0.1575, 0.5953], ["O", 0.2285, 0.5953, 0.7218], ["O", 0.5355, 0.9909, 0.257], ["Ti", 0.9047, 0.2326, 0.2674], ["Ti", 0.6039, 0.8146, 0.0224], ["Zn", 0.9369, 0.236, 0.9341], ["O", 0.9386, 0.4694, 0.5796], ["Zn", 0.1757, 0.7619, 0.7403], ["O", 0.9989, 0.8171, 0.2666], ["Zn", 0.0602, 0.5608, 0.6803], ["Ti", 0.5075, 0.288, 0.8924], ["O", 0.8566, 0.8829, 0.7285], ["O", 0.6798, 0.9229, 0.9066], ["Zn", 0.4585, 0.8293, 0.2636], ["O", 0.3661, 0.4301, 0.6754], ["O", 0.0251, 0.1359, 0.3523], ["O", 0.3418, 0.2978, 0.8879], ["O", 0.7229, 0.8904, 0.1309], ["O", 0.6939, 0.3788, 0.5826], ["O", 0.808, 0.6547, 0.1996], ["O", 0.9912, 0.5265, 0.1021], ["O", 0.5016, 0.9362, 0.5104], ["O", 0.4229, 0.5724, 0.0054], ["O", 0.6893, 0.0871, 0.6424], ["Zn", 0.0808, 0.3849, 0.1615], ["Zn", 0.1168, 0.8986, 0.9413], ["O", 0.268, 0.8415, 0.6151], ["Zn", 0.2482, 0.4461, 0.8197], ["Zn", 0.6085, 0.6825, 0.7595], ["Zn", 0.3088, 0.4961, 0.1154], ["O", 0.0975, 0.3004, 0.5], ["O", 0.3647, 0.6368, 0.5039], ["O", 0.9705, 0.24, 0.1076], ["Zn", 0.152, 0.2058, 0.7563], ["Zn", 0.5335, 0.3972, 0.6521], ["O", 0.8497, 0.3077, 0.8002], ["O", 0.1969, 0.749, 0.9111], ["O", 0.5361, 0.357, 0.039], ["O", 0.923, 0.7827, 0.9805], ["O", 0.1602, 0.5192, 0.4944], ["O", 0.5711, 0.7493, 0.3764], ["O", 0.008, 0.5923, 0.8482], ["Zn", 0.236, 0.3734, 0.5761], ["Zn", 0.3691, 0.0426, 0.1759], ["Ti", 0.8259, 0.5096, 0.1285], ["Zn", 0.7822, 0.1017, 0.5012], ["O", 0.2011, 0.5085, 0.9719], ["O", 0.8688, 0.0462, 0.2354], ["Zn", 0.9665, 0.0637, 0.095], ["O", 0.0382, 0.732, 0.6269], ["Ti", 0.381, 0.5974, 0.6555], ["O", 0.6829, 0.1391, 0.145], ["Ti", 0.0653, 0.143, 0.5069], ["Ti", 0.026, 0.4502, 0.4474], ["Zn", 0.2517, 0.993, 0.6896], ["Ti", 0.6386, 0.8431, 0.4851], ["O", 0.2375, 0.326, 0.1189], ["O", 0.5547, 0.143, 0.9335], ["O", 0.9726, 0.5827, 0.3615], ["O", 0.1109, 0.2044, 0.9143], ["O", 0.3332, 0.3977, 0.4256], ["Ti", 0.4236, 0.2721, 0.3808], ["O", 0.869, 0.0764, 0.9504], ["Zn", 0.8785, 0.8005, 0.1439], ["O", 0.5518, 0.2524, 0.7378], ["Zn", 0.8516, 0.6552, 0.8931], ["Zn", 0.3669, 0.7208, 0.9283], ["Zn", 0.4379, 0.8544, 0.6534]]}, "structure_after_r2scan": {"lattice_angstrom": [[11.38, -0.084, -0.01], [-0.084, 11.306, 0.165], [-0.01, 0.165, 11.547]], "sites_fractional": [["Ti", 0.5783, 0.6061, 0.2768], ["Zn", 0.7071, 0.5512, 0.5662], ["O", 0.4112, 0.0121, 0.7446], ["Ti", 0.5671, 0.5262, 0.0059], ["O", 0.5483, 0.5577, 0.6341], ["O", 0.4566, 0.8618, 0.9792], ["O", 0.125, 0.3472, 0.7251], ["Zn", 0.7045, 0.0856, 0.9845], ["Zn", 0.9954, 0.9616, 0.3387], ["O", 0.6313, 0.6839, 0.9361], ["Zn", 0.3689, 0.9778, 0.4054], ["O", 0.3544, 0.1316, 0.3298], ["Ti", 0.2453, 0.2259, 0.0037], ["O", 0.1187, 0.0036, 0.7678], ["O", 0.7179, 0.9562, 0.402], ["O", 0.7884, 0.2109, 0.3815], ["Zn", 0.6361, 0.3022, 0.167], ["Zn", 0.0015, 0.9333, 0.6514], ["O", 0.6154, 0.8207, 0.6531], ["Zn", 0.5172, 0.1131, 0.6545], ["O", 0.1995, 0.1626, 0.5879], ["O", 0.4241, 0.7051, 0.7643], ["O", 0.7884, 0.511, 0.9839], ["O", 0.7652, 0.7245, 0.5105], ["Zn", 0.1572, 0.7984, 0.4923], ["Zn", 0.7295, 0.2437, 0.694], ["O", 0.0902, 0.9573, 0.4768], ["O", 0.1953, 0.519, 0.2439], ["Ti", 0.0884, 0.6331, 0.9787], ["O", 0.5572, 0.3082, 0.3145], ["O", 0.4268, 0.5591, 0.2871], ["Ti", 0.0884, 0.6534, 0.256], ["Zn", 0.8665, 0.7286, 0.6476], ["Zn", 0.8204, 0.6543, 0.3731], ["O", 0.3173, 0.9038, 0.2604], ["Zn", 0.705, 0.9403, 0.7355], ["O", 0.7686, 0.6123, 0.7449], ["O", 0.6354, 0.519, 0.153], ["Zn", 0.9589, 0.354, 0.6785], ["Zn", 0.7556, 0.4539, 0.8238], ["O", 0.3302, 0.0915, 0.0313], ["O", 0.106, 0.9802, 0.068], ["O", 0.4765, 0.227, 0.5357], ["Zn", 0.1765, 0.872, 0.1744], ["O", 0.1553, 0.7125, 0.1142], ["Ti", 0.2921, 0.5433, 0.384], ["O", 0.556, 0.7302, 0.1526], ["Zn", 0.87, 0.9169, 0.9031], ["O", 0.7963, 0.3716, 0.2093], ["O", 0.9955, 0.3624, 0.3145], ["O", 0.6801, 0.5328, 0.387], ["O", 0.1934, 0.6965, 0.3682], ["Zn", 0.6964, 0.3542, 0.4076], ["Zn", 0.437, 0.0208, 0.9119], ["O", 0.5862, 0.4516, 0.8618], ["Ti", 0.7042, 0.0105, 0.232], ["O", 0.93, 0.077, 0.5808], ["O", 0.222, 0.5898, 0.715], ["O", 0.542, 0.9913, 0.2256], ["Ti", 0.903, 0.2326, 0.2678], ["Ti", 0.6066, 0.818, 0.019], ["Zn", 0.9372, 0.2444, 0.9387], ["O", 0.9329, 0.5053, 0.5893], ["Zn", 0.1934, 0.7607, 0.7314], ["O", 0.0122, 0.814, 0.2566], ["Zn", 0.0533, 0.5804, 0.6842], ["Ti", 0.5071, 0.2948, 0.8979], ["O", 0.8638, 0.8735, 0.7404], ["O", 0.6831, 0.9269, 0.9058], ["Zn", 0.4672, 0.8303, 0.2472], ["O", 0.361, 0.4182, 0.6747], ["O", 0.0375, 0.1482, 0.3439], ["O", 0.3414, 0.3026, 0.8928], ["O", 0.7308, 0.894, 0.126], ["O", 0.7028, 0.3728, 0.5773], ["O", 0.8025, 0.6604, 0.2068], ["O", 0.9941, 0.5421, 0.112], ["O", 0.49, 0.9346, 0.5056], ["O", 0.4165, 0.5773, 0.0111], ["O", 0.6885, 0.0856, 0.6444], ["Zn", 0.0801, 0.387, 0.1673], ["Zn", 0.1316, 0.928, 0.9197], ["O", 0.273, 0.8544, 0.6101], ["Zn", 0.2354, 0.4387, 0.8184], ["Zn", 0.6027, 0.6726, 0.7585], ["Zn", 0.2984, 0.4962, 0.1062], ["O", 0.003, 0.291, 0.5281], ["O", 0.3564, 0.6254, 0.506], ["O", 0.9658, 0.2477, 0.11], ["Zn", 0.1263, 0.1785, 0.7603], ["Zn", 0.5265, 0.3768, 0.6277], ["O", 0.8494, 0.3122, 0.8027], ["O", 0.194, 0.7688, 0.8976], ["O", 0.531, 0.3578, 0.0467], ["O", 0.927, 0.7778, 0.9853], ["O", 0.1568, 0.4841, 0.489], ["O", 0.5671, 0.7488, 0.3734], ["O", 0.0027, 0.6023, 0.8483], ["Zn", 0.2356, 0.3442, 0.5797], ["Zn", 0.3908, 0.0594, 0.1813], ["Ti", 0.8252, 0.5156, 0.1367], ["Zn", 0.7788, 0.0858, 0.4998], ["O", 0.1916, 0.5168, 0.9638], ["O", 0.8811, 0.0405, 0.2393], ["Zn", 0.971, 0.0682, 0.0954], ["O", 0.0427, 0.7544, 0.6264], ["Ti", 0.3824, 0.5817, 0.653], ["O", 0.7063, 0.148, 0.1446], ["Ti", 0.0564, 0.1382, 0.4989], ["Ti", 0.0101, 0.449, 0.453], ["Zn", 0.2594, 0.0159, 0.6571], ["Ti", 0.6294, 0.8413, 0.4834], ["O", 0.2345, 0.3258, 0.1204], ["O", 0.5526, 0.146, 0.9459], ["O", 0.9736, 0.5871, 0.3617], ["O", 0.1086, 0.2079, 0.9249], ["O", 0.3285, 0.3817, 0.4213], ["Ti", 0.4275, 0.2599, 0.3919], ["O", 0.8727, 0.0795, 0.9511], ["Zn", 0.8807, 0.8037, 0.1443], ["O", 0.5641, 0.2588, 0.7508], ["Zn", 0.8433, 0.6609, 0.8943], ["Zn", 0.3624, 0.7224, 0.925], ["Zn", 0.4411, 0.8557, 0.6623]]}, "run_times": ["r²SCAN and HSE06 on the channel's crystal in our DFT code (8 atoms): 8 s on 16 vCPUs (Intel Xeon).", "melt, quench and vibrations of the glass with PET-MAD, 6 runs (124 atoms): 2,600 to 3,142 s each on 4 vCPUs (AMD EPYC).", "r²SCAN relaxation of the glass in our DFT code, 6 runs (124 atoms): 195 to 1,601 s each on 16 vCPUs (AMD EPYC, Intel Xeon).", "levels of the glass in our DFT code, once with HSE06 and twice with dielectric-dependent PBE0, 6 runs (124 atoms): 443 to 730 s each on 16 vCPUs (AMD EPYC, Intel Xeon).", "melt and quench of the insulator on the channel with PET-MAD, 10 runs (295 atoms): 630 to 1,746 s each on 16 vCPUs (AMD EPYC, Intel Xeon).", "r²SCAN relaxation of the stack in our DFT code, 10 runs (391 atoms): 179 to 427 s each on 16 vCPUs (AMD EPYC, Intel Xeon)."]}